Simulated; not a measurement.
{"material": "amorphous GeZnO₃ on 4H-SiC", "family": "amorphous insulators on GaN and silicon carbide", "design": {"channel": "4H-SiC", "host": "Ge", "guest": "Zn", "share": 0.5, "nitrogen": 0}, "what": "one periodic stack of amorphous GeZnO₃ and 4H-SiC(0001), with two interfaces", "formula": "Zn23C120Ge23H24O81Si120", "method": "Quenched from the melt with the learned potential PET-MAD, and partly relaxed in r²SCAN with the channel's inner planes held. The barriers use this stack's line-up, HSE06 edges for the channel, and dielectric-dependent PBE0 edges for the vibrating glass. The channel is two mirrored halves, whose backs are capped with hydrogen and face each other across a gap.", "check_against_measurements": {"summary": "Barriers for holes were compared with 18 photoemission values from three groups, mostly of simple oxides on GaN. A change of insulator within one group's values was 0.63 eV off, against 1.03 eV for predicting no change, but among the metal oxides alone it was hardly better than predicting no change. Barriers for electrons failed the same check (1.6 eV off, no better than no change), and oxynitrides, the interface's own dipole and the other properties are unchecked.", "properties": {"barrier for holes": {"bar": "missed, with an error in a change of 0.63 eV, where 0.5 was allowed and predicting no change gives 1.03", "least_change_taken_as_resolved": "0.65 eV"}}, "failed": {"barrier for electrons": "an error in a change of 1.63 eV, against a bar of 0.50 and 1.60 for predicting no change"}}, "known_limit": "Against 12 measured cases on GaN and SiC, ten of this method's conduction edges were within about 0.8 eV, as often high as low. MgO's was about 3 eV too low, and that of an oxide of Al and Ti 1.5 eV too high. So a change in the barrier for electrons between insulators was no better than predicting none.", "caveats": ["By our own rule, a cell is partly crystallised if its cations' strongest Bragg peak is over half a perfect crystal's. Glassy ones have 0.15 to 0.4 of it, and some lie between.", "The hybrid's gaps of these glasses can miss those of real films by about 2 eV either way. Silica's is 9.9 eV against a measured 8.9 (Afanas'ev and Stesmans, 2000), and MgO's barriers on GaN are 2.3 eV for holes and 0.1 for electrons, against a measured 1.2 and 2.8 (Supardan and colleagues, 2019)."], "quench_ps": 15.0, "partly_crystallised": false, "strongest_bragg_peak_of_the_cations": 0.265, "barriers_ev": {"electrons": -0.529, "holes": 2.206}, "r2scan_gap_at_one_k_point_ev": 1.869, "largest_force_left_ev_angstrom": 0.062, "structure_from_learned_potential": {"lattice_angstrom": [[9.228, 5.328, 0.0], [-9.228, 5.328, 0.0], [0.0, 0.0, 46.247]], "sites_fractional": [["Si", 0.998, 0.501, 0.592], ["Si", 0.1572, 0.8312, 0.5938], ["Si", 0.9974, 0.0052, 0.593], ["Si", 0.1663, 0.3369, 0.592], ["Si", 0.3321, 0.6714, 0.5952], ["Si", 0.3297, 0.1697, 0.5911], ["Si", 0.5036, 0.5015, 0.5929], ["Si", 0.663, 0.8347, 0.5939], ["Si", 0.4967, 0.0061, 0.594], ["Si", 0.6626, 0.3341, 0.5923], ["Si", 0.8323, 0.6726, 0.5917], ["Si", 0.8316, 0.1688, 0.5923], ["C", 0.1648, 0.6686, 0.5798], ["C", 0.3274, 0.999, 0.5798], ["C", 0.1644, 0.1698, 0.5786], ["C", 0.3355, 0.5047, 0.5805], ["C", 0.4974, 0.838, 0.5805], ["C", 0.4983, 0.3342, 0.578], ["C", 0.6653, 0.6697, 0.5787], ["C", 0.8297, 0.0013, 0.5794], ["C", 0.6644, 0.1684, 0.5794], ["C", 0.8309, 0.502, 0.5795], ["C", 0.9983, 0.8379, 0.5788], ["C", 0.9985, 0.335, 0.5782], ["Si", 0.1668, 0.6672, 0.5387], ["Si", 0.332, 0.999, 0.5386], ["Si", 0.1661, 0.1671, 0.538], ["Si", 0.334, 0.5013, 0.5389], ["Si", 0.4994, 0.8343, 0.5391], ["Si", 0.4998, 0.3336, 0.5378], ["Si", 0.6663, 0.6674, 0.5382], ["Si", 0.8324, 0.9999, 0.5385], ["Si", 0.6661, 0.1665, 0.5384], ["Si", 0.8327, 0.5001, 0.5383], ["Si", 0.9999, 0.8343, 0.5382], ["Si", 0.9997, 0.3335, 0.5379], ["C", 0.1667, 0.5, 0.5246], ["C", 0.3333, 0.8333, 0.5246], ["C", 0.1667, 1.0, 0.5246], ["C", 0.3333, 0.3333, 0.5246], ["C", 0.5, 0.6667, 0.5246], ["C", 0.5, 0.1667, 0.5246], ["C", 0.6667, 0.5, 0.5246], ["C", 0.8333, 0.8333, 0.5246], ["C", 0.6667, 1.0, 0.5246], ["C", 0.8333, 0.3333, 0.5246], ["C", 0.0, 0.6667, 0.5246], ["C", 0.0, 0.1667, 0.5246], ["Si", 0.1667, 0.5, 0.4837], ["Si", 0.3333, 0.8333, 0.4837], ["Si", 0.1667, 1.0, 0.4837], ["Si", 0.3333, 0.3333, 0.4837], ["Si", 0.5, 0.6667, 0.4837], ["Si", 0.5, 0.1667, 0.4837], ["Si", 0.6667, 0.5, 0.4837], ["Si", 0.8333, 0.8333, 0.4837], ["Si", 0.6667, 1.0, 0.4837], ["Si", 0.8333, 0.3333, 0.4837], ["Si", 0.0, 0.6667, 0.4837], ["Si", 0.0, 0.1667, 0.4837], ["C", 0.1667, 0.6667, 0.47], ["C", 0.3333, 0.0, 0.47], ["C", 0.1667, 0.1667, 0.47], ["C", 0.3333, 0.5, 0.47], ["C", 0.5, 0.8333, 0.47], ["C", 0.5, 0.3333, 0.47], ["C", 0.6667, 0.6667, 0.47], ["C", 0.8333, 0.0, 0.47], ["C", 0.6667, 0.1667, 0.47], ["C", 0.8333, 0.5, 0.47], ["C", 0.0, 0.8333, 0.47], ["C", 0.0, 0.3333, 0.47], ["Si", 0.1667, 0.6667, 0.4292], ["Si", 0.3333, 0.0, 0.4292], ["Si", 0.1667, 0.1667, 0.4292], ["Si", 0.3333, 0.5, 0.4292], ["Si", 0.5, 0.8333, 0.4292], ["Si", 0.5, 0.3333, 0.4292], ["Si", 0.6667, 0.6667, 0.4292], ["Si", 0.8333, 0.0, 0.4292], ["Si", 0.6667, 0.1667, 0.4292], ["Si", 0.8333, 0.5, 0.4292], ["Si", 0.0, 0.8333, 0.4292], ["Si", 0.0, 0.3333, 0.4292], ["C", 1.0, 0.5, 0.4157], ["C", 0.1667, 0.8333, 0.4157], ["C", 0.0, 0.0, 0.4157], ["C", 0.1667, 0.3333, 0.4157], ["C", 0.3333, 0.6667, 0.4157], ["C", 0.3333, 0.1667, 0.4157], ["C", 0.5, 0.5, 0.4157], ["C", 0.6667, 0.8333, 0.4157], ["C", 0.5, 1.0, 0.4157], ["C", 0.6667, 0.3333, 0.4157], ["C", 0.8333, 0.6667, 0.4157], ["C", 0.8333, 0.1667, 0.4157], ["Si", 1.0, 0.5, 0.3748], ["Si", 0.1667, 0.8333, 0.3748], ["Si", 0.0, 0.0, 0.3748], ["Si", 0.1667, 0.3333, 0.3748], ["Si", 0.3333, 0.6667, 0.3748], ["Si", 0.3333, 0.1667, 0.3748], ["Si", 0.5, 0.5, 0.3748], ["Si", 0.6667, 0.8333, 0.3748], ["Si", 0.5, 1.0, 0.3748], ["Si", 0.6667, 0.3333, 0.3748], ["Si", 0.8333, 0.6667, 0.3748], ["Si", 0.8333, 0.1667, 0.3748], ["C", 0.1667, 0.6667, 0.3611], ["C", 0.3333, 0.0, 0.3611], ["C", 0.1667, 0.1667, 0.3611], ["C", 0.3333, 0.5, 0.3611], ["C", 0.5, 0.8333, 0.3611], ["C", 0.5, 0.3333, 0.3611], ["C", 0.6667, 0.6667, 0.3611], ["C", 0.8333, 0.0, 0.3611], ["C", 0.6667, 0.1667, 0.3611], ["C", 0.8333, 0.5, 0.3611], ["C", 0.0, 0.8333, 0.3611], ["C", 0.0, 0.3333, 0.3611], ["H", 0.1667, 0.6667, 0.338], ["H", 0.3333, 0.0, 0.338], ["H", 0.1667, 0.1667, 0.338], ["H", 0.3333, 0.5, 0.338], ["H", 0.5, 0.8333, 0.338], ["H", 0.5, 0.3333, 0.338], ["H", 0.6667, 0.6667, 0.338], ["H", 0.8333, 0.0, 0.338], ["H", 0.6667, 0.1667, 0.338], ["H", 0.8333, 0.5, 0.338], ["H", 0.0, 0.8333, 0.338], ["H", 0.0, 0.3333, 0.338], ["Si", 0.9976, 0.5022, 0.0013], ["Si", 0.1668, 0.8393, 1.0], ["Si", 0.9997, 0.9991, 0.0009], ["Si", 0.1663, 0.3379, 0.9997], ["Si", 0.33, 0.668, 0.9996], ["Si", 0.3355, 0.1744, 0.0005], ["Si", 0.5034, 0.509, 0.9984], ["Si", 0.6671, 0.8372, 0.0], ["Si", 0.5018, 0.0085, 0.9993], ["Si", 0.6653, 0.3326, 0.0005], ["Si", 0.8348, 0.6688, 0.0001], ["Si", 0.8346, 0.1658, 0.0004], ["C", 0.1655, 0.6707, 0.0135], ["C", 0.3343, 0.0053, 0.0133], ["C", 0.1659, 0.1702, 0.013], ["C", 0.3344, 0.5031, 0.0132], ["C", 0.4981, 0.8367, 0.0122], ["C", 0.5023, 0.3402, 0.0132], ["C", 0.6681, 0.6715, 0.0133], ["C", 0.834, 0.0009, 0.014], ["C", 0.6691, 0.169, 0.0139], ["C", 0.8308, 0.4999, 0.0138], ["C", 0.0007, 0.8349, 0.0144], ["C", 0.9993, 0.3349, 0.0137], ["Si", 0.1666, 0.6676, 0.0544], ["Si", 0.3335, 0.0008, 0.0543], ["Si", 0.1665, 0.1675, 0.0543], ["Si", 0.3338, 0.5005, 0.0541], ["Si", 0.4994, 0.8338, 0.0538], ["Si", 0.5005, 0.335, 0.0542], ["Si", 0.6667, 0.6674, 0.0541], ["Si", 0.8333, 0.9999, 0.0547], ["Si", 0.6671, 0.167, 0.0546], ["Si", 0.8327, 0.4998, 0.0546], ["Si", 0.0001, 0.8334, 0.0547], ["Si", 0.9998, 0.3334, 0.0545], ["C", 0.1667, 0.5, 0.0679], ["C", 0.3333, 0.8333, 0.0679], ["C", 0.1667, 1.0, 0.0679], ["C", 0.3333, 0.3333, 0.0679], ["C", 0.5, 0.6667, 0.0679], ["C", 0.5, 0.1667, 0.0679], ["C", 0.6667, 0.5, 0.0679], ["C", 0.8333, 0.8333, 0.0679], ["C", 0.6667, 1.0, 0.0679], ["C", 0.8333, 0.3333, 0.0679], ["C", 0.0, 0.6667, 0.0679], ["C", 0.0, 0.1667, 0.0679], ["Si", 0.1667, 0.5, 0.1089], ["Si", 0.3333, 0.8333, 0.1089], ["Si", 0.1667, 1.0, 0.1089], ["Si", 0.3333, 0.3333, 0.1089], ["Si", 0.5, 0.6667, 0.1089], ["Si", 0.5, 0.1667, 0.1089], ["Si", 0.6667, 0.5, 0.1089], ["Si", 0.8333, 0.8333, 0.1089], ["Si", 0.6667, 1.0, 0.1089], ["Si", 0.8333, 0.3333, 0.1089], ["Si", 0.0, 0.6667, 0.1089], ["Si", 0.0, 0.1667, 0.1089], ["C", 0.1667, 0.6667, 0.1225], ["C", 0.3333, 0.0, 0.1225], ["C", 0.1667, 0.1667, 0.1225], ["C", 0.3333, 0.5, 0.1225], ["C", 0.5, 0.8333, 0.1225], ["C", 0.5, 0.3333, 0.1225], ["C", 0.6667, 0.6667, 0.1225], ["C", 0.8333, 0.0, 0.1225], ["C", 0.6667, 0.1667, 0.1225], ["C", 0.8333, 0.5, 0.1225], ["C", 0.0, 0.8333, 0.1225], ["C", 0.0, 0.3333, 0.1225], ["Si", 0.1667, 0.6667, 0.1633], ["Si", 0.3333, 0.0, 0.1633], ["Si", 0.1667, 0.1667, 0.1633], ["Si", 0.3333, 0.5, 0.1633], ["Si", 0.5, 0.8333, 0.1633], ["Si", 0.5, 0.3333, 0.1633], ["Si", 0.6667, 0.6667, 0.1633], ["Si", 0.8333, 0.0, 0.1633], ["Si", 0.6667, 0.1667, 0.1633], ["Si", 0.8333, 0.5, 0.1633], ["Si", 0.0, 0.8333, 0.1633], ["Si", 0.0, 0.3333, 0.1633], ["C", 1.0, 0.5, 0.1768], ["C", 0.1667, 0.8333, 0.1768], ["C", 0.0, 0.0, 0.1768], ["C", 0.1667, 0.3333, 0.1768], ["C", 0.3333, 0.6667, 0.1768], ["C", 0.3333, 0.1667, 0.1768], ["C", 0.5, 0.5, 0.1768], ["C", 0.6667, 0.8333, 0.1768], ["C", 0.5, 1.0, 0.1768], ["C", 0.6667, 0.3333, 0.1768], ["C", 0.8333, 0.6667, 0.1768], ["C", 0.8333, 0.1667, 0.1768], ["Si", 1.0, 0.5, 0.2178], ["Si", 0.1667, 0.8333, 0.2178], ["Si", 0.0, 0.0, 0.2178], ["Si", 0.1667, 0.3333, 0.2178], ["Si", 0.3333, 0.6667, 0.2178], ["Si", 0.3333, 0.1667, 0.2178], ["Si", 0.5, 0.5, 0.2178], ["Si", 0.6667, 0.8333, 0.2178], ["Si", 0.5, 1.0, 0.2178], ["Si", 0.6667, 0.3333, 0.2178], ["Si", 0.8333, 0.6667, 0.2178], ["Si", 0.8333, 0.1667, 0.2178], ["C", 0.1667, 0.6667, 0.2314], ["C", 0.3333, 0.0, 0.2314], ["C", 0.1667, 0.1667, 0.2314], ["C", 0.3333, 0.5, 0.2314], ["C", 0.5, 0.8333, 0.2314], ["C", 0.5, 0.3333, 0.2314], ["C", 0.6667, 0.6667, 0.2314], ["C", 0.8333, 0.0, 0.2314], ["C", 0.6667, 0.1667, 0.2314], ["C", 0.8333, 0.5, 0.2314], ["C", 0.0, 0.8333, 0.2314], ["C", 0.0, 0.3333, 0.2314], ["H", 0.1667, 0.6667, 0.2545], ["H", 0.3333, 0.0, 0.2545], ["H", 0.1667, 0.1667, 0.2545], ["H", 0.3333, 0.5, 0.2545], ["H", 0.5, 0.8333, 0.2545], ["H", 0.5, 0.3333, 0.2545], ["H", 0.6667, 0.6667, 0.2545], ["H", 0.8333, 0.0, 0.2545], ["H", 0.6667, 0.1667, 0.2545], ["H", 0.8333, 0.5, 0.2545], ["H", 0.0, 0.8333, 0.2545], ["H", 0.0, 0.3333, 0.2545], ["Zn", 0.9725, 0.9903, 0.7112], ["O", 0.4745, 0.5095, 0.8078], ["Zn", 0.3866, 0.1026, 0.7829], ["O", 0.3952, 0.3143, 0.8545], ["O", 0.7821, 0.9725, 0.6922], ["O", 0.3339, 0.6817, 0.6304], ["Zn", 0.4782, 0.6657, 0.6556], ["Zn", 0.8781, 0.045, 0.8672], ["O", 0.5239, 0.3214, 0.6736], ["O", 0.513, 0.0343, 0.9645], ["O", 0.8333, 0.1512, 0.9647], ["O", 0.3392, 0.4925, 0.6891], ["O", 0.6523, 0.7964, 0.7942], ["O", 0.9188, 0.2473, 0.8712], ["O", 0.9436, 0.5267, 0.8734], ["Ge", 0.4742, 0.6759, 0.8043], ["O", 0.403, 0.7152, 0.8341], ["O", 0.2013, 0.0269, 0.858], ["Zn", 0.316, 0.8366, 0.6568], ["O", 0.4251, 0.4287, 0.7506], ["O", 0.7709, 0.345, 0.9178], ["Ge", 0.6162, 0.9613, 0.6993], ["O", 0.9584, 0.8928, 0.8032], ["O", 0.5204, 0.5003, 0.628], ["O", 0.9847, 0.7845, 0.9159], ["O", 0.4693, 0.1617, 0.9147], ["O", 0.1599, 0.1712, 0.6923], ["Ge", 0.1139, 0.7758, 0.7171], ["Zn", 0.0424, 0.0786, 0.7855], ["Zn", 0.9763, 0.2745, 0.823], ["O", 0.5657, 0.9013, 0.7383], ["Ge", 0.7835, 0.5975, 0.738], ["O", 0.4511, 0.0355, 0.8379], ["O", 0.3294, 0.1753, 0.6267], ["Zn", 0.5824, 0.3818, 0.8412], ["Zn", 0.8156, 0.8966, 0.6549], ["O", 0.4949, 0.6937, 0.9099], ["O", 0.843, 0.184, 0.6281], ["Zn", 0.9341, 0.2297, 0.75], ["O", 0.5137, 0.5271, 0.9633], ["O", 0.967, 0.8651, 0.674], ["O", 0.0156, 0.3338, 0.6785], ["Ge", 0.8295, 0.7846, 0.9015], ["Zn", 0.2395, 0.4172, 0.7643], ["O", 0.6613, 0.9696, 0.8619], ["O", 0.4897, 0.0284, 0.6297], ["O", 0.8586, 0.8439, 0.866], ["O", 0.2522, 0.1554, 0.7997], ["O", 0.6574, 0.8292, 0.6288], ["O", 0.8346, 0.6803, 0.627], ["O", 0.9996, 0.5003, 0.9655], ["O", 0.4522, 0.1535, 0.7402], ["O", 0.839, 0.9478, 0.9152], ["Ge", 0.8343, 0.3376, 0.8828], ["O", 0.1536, 0.3371, 0.6275], ["O", 0.6355, 0.1384, 0.698], ["O", 0.3326, 0.0385, 0.672], ["O", 0.6689, 0.8456, 0.9644], ["Zn", 0.7823, 0.7225, 0.8066], ["O", 0.1241, 0.5012, 0.9128], ["O", 0.6627, 0.3259, 0.9644], ["Ge", 0.9992, 0.3368, 0.6418], ["O", 0.9963, 0.4898, 0.6278], ["Zn", 0.5122, 0.5363, 0.7114], ["Zn", 0.15, 0.6569, 0.8897], ["Zn", 0.7533, 0.313, 0.7914], ["O", 0.963, 0.644, 0.7367], ["O", 0.9316, 0.4377, 0.8134], ["Ge", 0.2387, 0.1835, 0.8379], ["O", 0.0633, 0.1649, 0.841], ["Zn", 0.3083, 0.1128, 0.7095], ["O", 0.3083, 0.6524, 0.9643], ["O", 0.1319, 0.943, 0.7257], ["O", 0.3879, 0.3822, 0.9153], ["O", 0.7671, 0.5684, 0.8341], ["O", 0.1171, 0.36, 0.7307], ["O", 0.3411, 0.1892, 0.9657], ["O", 0.7279, 0.5604, 0.7755], ["O", 0.168, 0.8539, 0.9643], ["O", 0.5575, 0.3007, 0.7963], ["O", 0.2615, 0.7604, 0.7289], ["Ge", 0.6332, 0.2438, 0.7271], ["O", 0.6651, 0.4247, 0.7233], ["Ge", 0.9686, 0.7138, 0.6567], ["Zn", 0.4839, 0.7948, 0.8763], ["O", 0.7678, 0.2625, 0.7518], ["Ge", 0.0788, 0.9192, 0.9423], ["Ge", 0.154, 0.5016, 0.9485], ["O", 0.474, 0.833, 0.6792], ["Ge", 0.9335, 0.5689, 0.8355], ["O", 0.9975, 0.0159, 0.6279], ["Ge", 0.3895, 0.8173, 0.7557], ["Ge", 0.4732, 0.1756, 0.6483], ["Ge", 0.6351, 0.0932, 0.8417], ["Ge", 0.75, 0.9952, 0.9413], ["O", 0.3698, 0.9114, 0.7845], ["O", 0.0914, 0.7366, 0.8342], ["O", 0.0653, 0.2807, 0.7854], ["O", 0.7515, 0.1497, 0.8123], ["Zn", 0.0285, 0.8845, 0.8401], ["O", 0.3623, 0.6523, 0.773], ["O", 0.9157, 0.035, 0.749], ["Zn", 0.3573, 0.0229, 0.8775], ["O", 0.1355, 0.8169, 0.6298], ["O", 0.6633, 0.0613, 0.919], ["Zn", 0.1522, 0.0513, 0.6552], ["Zn", 0.8163, 0.5151, 0.9413], ["Ge", 0.6461, 0.4954, 0.6561], ["Ge", 0.3457, 0.2145, 0.9286], ["O", 0.6436, 0.326, 0.628], ["O", 0.1612, 0.352, 0.9641], ["Ge", 0.1703, 0.3457, 0.6958], ["O", 0.8456, 0.6676, 0.9657], ["O", 0.6759, 0.2672, 0.86], ["Zn", 0.7279, 0.8695, 0.7552], ["O", 0.3168, 0.8251, 0.8804], ["O", 0.1811, 0.0653, 0.9184], ["O", 0.8245, 0.5454, 0.6706], ["O", 0.6971, 0.6066, 0.9127], ["O", 0.1141, 0.7243, 0.6807], ["Ge", 0.6138, 0.1765, 0.9377], ["Zn", 0.3047, 0.8305, 0.8276], ["Ge", 0.5173, 0.5618, 0.9254], ["O", 0.9959, 0.9889, 0.9654], ["O", 0.71, 0.7069, 0.7306], ["O", 0.62, 0.625, 0.6757], ["Ge", 0.5347, 0.4388, 0.7795]]}, "structure_after_r2scan": {"lattice_angstrom": [[9.228, 5.328, 0.0], [-9.228, 5.328, 0.0], [0.0, 0.0, 46.247]], "sites_fractional": [["Si", 0.9992, 0.4978, 0.592], ["Si", 0.1579, 0.8274, 0.5935], ["Si", 0.9978, 0.0016, 0.5931], ["Si", 0.1673, 0.3342, 0.5917], ["Si", 0.3331, 0.6681, 0.5946], ["Si", 0.3303, 0.1662, 0.5911], ["Si", 0.5032, 0.4982, 0.5924], ["Si", 0.6642, 0.8318, 0.5937], ["Si", 0.4985, 0.0033, 0.5934], ["Si", 0.6636, 0.3326, 0.5918], ["Si", 0.8328, 0.6686, 0.5917], ["Si", 0.8327, 0.1667, 0.5922], ["C", 0.1654, 0.6656, 0.5797], ["C", 0.3283, 0.9963, 0.5798], ["C", 0.1651, 0.1669, 0.5788], ["C", 0.3357, 0.5019, 0.5801], ["C", 0.4987, 0.8356, 0.5803], ["C", 0.4981, 0.3311, 0.578], ["C", 0.6662, 0.6668, 0.5787], ["C", 0.8307, 0.9993, 0.5795], ["C", 0.6658, 0.1669, 0.5793], ["C", 0.8324, 0.4998, 0.5794], ["C", 0.9985, 0.8348, 0.5789], ["C", 0.9995, 0.3328, 0.5782], ["Si", 0.1668, 0.6666, 0.5386], ["Si", 0.332, 0.9984, 0.5385], ["Si", 0.1662, 0.1665, 0.5381], ["Si", 0.3341, 0.5007, 0.5387], ["Si", 0.4997, 0.8339, 0.5389], ["Si", 0.4996, 0.333, 0.5377], ["Si", 0.6666, 0.6669, 0.5382], ["Si", 0.8326, 0.9995, 0.5385], ["Si", 0.6663, 0.1663, 0.5383], ["Si", 0.833, 0.4997, 0.5382], ["Si", 0.9999, 0.8338, 0.5382], ["Si", 0.9999, 0.3332, 0.5378], ["C", 0.1667, 0.5, 0.5246], ["C", 0.3333, 0.8333, 0.5246], ["C", 0.1667, 1.0, 0.5246], ["C", 0.3333, 0.3333, 0.5246], ["C", 0.5, 0.6667, 0.5246], ["C", 0.5, 0.1667, 0.5246], ["C", 0.6667, 0.5, 0.5246], ["C", 0.8333, 0.8333, 0.5246], ["C", 0.6667, 1.0, 0.5246], ["C", 0.8333, 0.3333, 0.5246], ["C", 0.0, 0.6667, 0.5246], ["C", 0.0, 0.1667, 0.5246], ["Si", 0.1667, 0.5, 0.4837], ["Si", 0.3333, 0.8333, 0.4837], ["Si", 0.1667, 1.0, 0.4837], ["Si", 0.3333, 0.3333, 0.4837], ["Si", 0.5, 0.6667, 0.4837], ["Si", 0.5, 0.1667, 0.4837], ["Si", 0.6667, 0.5, 0.4837], ["Si", 0.8333, 0.8333, 0.4837], ["Si", 0.6667, 1.0, 0.4837], ["Si", 0.8333, 0.3333, 0.4837], ["Si", 0.0, 0.6667, 0.4837], ["Si", 0.0, 0.1667, 0.4837], ["C", 0.1667, 0.6667, 0.47], ["C", 0.3333, 0.0, 0.47], ["C", 0.1667, 0.1667, 0.47], ["C", 0.3333, 0.5, 0.47], ["C", 0.5, 0.8333, 0.47], ["C", 0.5, 0.3333, 0.47], ["C", 0.6667, 0.6667, 0.47], ["C", 0.8333, 0.0, 0.47], ["C", 0.6667, 0.1667, 0.47], ["C", 0.8333, 0.5, 0.47], ["C", 0.0, 0.8333, 0.47], ["C", 0.0, 0.3333, 0.47], ["Si", 0.1667, 0.6667, 0.4292], ["Si", 0.3333, 0.0, 0.4292], ["Si", 0.1667, 0.1667, 0.4292], ["Si", 0.3333, 0.5, 0.4292], ["Si", 0.5, 0.8333, 0.4292], ["Si", 0.5, 0.3333, 0.4292], ["Si", 0.6667, 0.6667, 0.4292], ["Si", 0.8333, 0.0, 0.4292], ["Si", 0.6667, 0.1667, 0.4292], ["Si", 0.8333, 0.5, 0.4292], ["Si", 0.0, 0.8333, 0.4292], ["Si", 0.0, 0.3333, 0.4292], ["C", 1.0, 0.5, 0.4157], ["C", 0.1667, 0.8333, 0.4157], ["C", 0.0, 0.0, 0.4157], ["C", 0.1667, 0.3333, 0.4157], ["C", 0.3333, 0.6667, 0.4157], ["C", 0.3333, 0.1667, 0.4157], ["C", 0.5, 0.5, 0.4157], ["C", 0.6667, 0.8333, 0.4157], ["C", 0.5, 1.0, 0.4157], ["C", 0.6667, 0.3333, 0.4157], ["C", 0.8333, 0.6667, 0.4157], ["C", 0.8333, 0.1667, 0.4157], ["Si", 1.0, 0.5, 0.3748], ["Si", 0.1667, 0.8333, 0.3748], ["Si", 0.0, 0.0, 0.3748], ["Si", 0.1667, 0.3333, 0.3748], ["Si", 0.3333, 0.6667, 0.3748], ["Si", 0.3333, 0.1667, 0.3748], ["Si", 0.5, 0.5, 0.3748], ["Si", 0.6667, 0.8333, 0.3748], ["Si", 0.5, 1.0, 0.3748], ["Si", 0.6667, 0.3333, 0.3748], ["Si", 0.8333, 0.6667, 0.3748], ["Si", 0.8333, 0.1667, 0.3748], ["C", 0.1667, 0.6667, 0.3611], ["C", 0.3333, 0.0, 0.3611], ["C", 0.1667, 0.1667, 0.3611], ["C", 0.3333, 0.5, 0.3611], ["C", 0.5, 0.8333, 0.3611], ["C", 0.5, 0.3333, 0.3611], ["C", 0.6667, 0.6667, 0.3611], ["C", 0.8333, 0.0, 0.3611], ["C", 0.6667, 0.1667, 0.3611], ["C", 0.8333, 0.5, 0.3611], ["C", 0.0, 0.8333, 0.3611], ["C", 0.0, 0.3333, 0.3611], ["H", 0.1667, 0.6667, 0.338], ["H", 0.3333, 0.0, 0.338], ["H", 0.1667, 0.1667, 0.338], ["H", 0.3333, 0.5, 0.338], ["H", 0.5, 0.8333, 0.338], ["H", 0.5, 0.3333, 0.338], ["H", 0.6667, 0.6667, 0.338], ["H", 0.8333, 0.0, 0.338], ["H", 0.6667, 0.1667, 0.338], ["H", 0.8333, 0.5, 0.338], ["H", 0.0, 0.8333, 0.338], ["H", 0.0, 0.3333, 0.338], ["Si", 0.9984, 0.4992, 0.0012], ["Si", 0.1679, 0.8356, 0.0004], ["Si", 0.0007, 0.9959, 0.0007], ["Si", 0.1672, 0.3338, 0.0001], ["Si", 0.3308, 0.6646, 0.9996], ["Si", 0.3359, 0.1698, 0.0004], ["Si", 0.5034, 0.5039, 0.9988], ["Si", 0.6673, 0.8329, 0.0001], ["Si", 0.5027, 0.0043, 0.9993], ["Si", 0.6658, 0.329, 0.0003], ["Si", 0.8352, 0.6657, 0.9998], ["Si", 0.8353, 0.1622, 0.0002], ["C", 0.1663, 0.6675, 0.0135], ["C", 0.3354, 0.0021, 0.0133], ["C", 0.1667, 0.1666, 0.0129], ["C", 0.3352, 0.5001, 0.0132], ["C", 0.4988, 0.8333, 0.0121], ["C", 0.5023, 0.336, 0.013], ["C", 0.6683, 0.6677, 0.0132], ["C", 0.8349, 0.9978, 0.0138], ["C", 0.6699, 0.1661, 0.0138], ["C", 0.8315, 0.497, 0.0135], ["C", 0.0011, 0.8321, 0.0143], ["C", 0.9997, 0.3319, 0.0135], ["Si", 0.1666, 0.6671, 0.0544], ["Si", 0.3338, 0.0003, 0.0543], ["Si", 0.1666, 0.1667, 0.0542], ["Si", 0.334, 0.5, 0.0541], ["Si", 0.4993, 0.8331, 0.0539], ["Si", 0.5006, 0.3342, 0.0542], ["Si", 0.6668, 0.6668, 0.0541], ["Si", 0.8336, 0.9994, 0.0545], ["Si", 0.6674, 0.1666, 0.0544], ["Si", 0.8327, 0.4991, 0.0544], ["Si", 0.0, 0.833, 0.0546], ["Si", 0.9995, 0.3327, 0.0545], ["C", 0.1667, 0.5, 0.0679], ["C", 0.3333, 0.8333, 0.0679], ["C", 0.1667, 1.0, 0.0679], ["C", 0.3333, 0.3333, 0.0679], ["C", 0.5, 0.6667, 0.0679], ["C", 0.5, 0.1667, 0.0679], ["C", 0.6667, 0.5, 0.0679], ["C", 0.8333, 0.8333, 0.0679], ["C", 0.6667, 1.0, 0.0679], ["C", 0.8333, 0.3333, 0.0679], ["C", 0.0, 0.6667, 0.0679], ["C", 0.0, 0.1667, 0.0679], ["Si", 0.1667, 0.5, 0.1089], ["Si", 0.3333, 0.8333, 0.1089], ["Si", 0.1667, 1.0, 0.1089], ["Si", 0.3333, 0.3333, 0.1089], ["Si", 0.5, 0.6667, 0.1089], ["Si", 0.5, 0.1667, 0.1089], ["Si", 0.6667, 0.5, 0.1089], ["Si", 0.8333, 0.8333, 0.1089], ["Si", 0.6667, 1.0, 0.1089], ["Si", 0.8333, 0.3333, 0.1089], ["Si", 0.0, 0.6667, 0.1089], ["Si", 0.0, 0.1667, 0.1089], ["C", 0.1667, 0.6667, 0.1225], ["C", 0.3333, 0.0, 0.1225], ["C", 0.1667, 0.1667, 0.1225], ["C", 0.3333, 0.5, 0.1225], ["C", 0.5, 0.8333, 0.1225], ["C", 0.5, 0.3333, 0.1225], ["C", 0.6667, 0.6667, 0.1225], ["C", 0.8333, 0.0, 0.1225], ["C", 0.6667, 0.1667, 0.1225], ["C", 0.8333, 0.5, 0.1225], ["C", 0.0, 0.8333, 0.1225], ["C", 0.0, 0.3333, 0.1225], ["Si", 0.1667, 0.6667, 0.1633], ["Si", 0.3333, 0.0, 0.1633], ["Si", 0.1667, 0.1667, 0.1633], ["Si", 0.3333, 0.5, 0.1633], ["Si", 0.5, 0.8333, 0.1633], ["Si", 0.5, 0.3333, 0.1633], ["Si", 0.6667, 0.6667, 0.1633], ["Si", 0.8333, 0.0, 0.1633], ["Si", 0.6667, 0.1667, 0.1633], ["Si", 0.8333, 0.5, 0.1633], ["Si", 0.0, 0.8333, 0.1633], ["Si", 0.0, 0.3333, 0.1633], ["C", 1.0, 0.5, 0.1768], ["C", 0.1667, 0.8333, 0.1768], ["C", 0.0, 0.0, 0.1768], ["C", 0.1667, 0.3333, 0.1768], ["C", 0.3333, 0.6667, 0.1768], ["C", 0.3333, 0.1667, 0.1768], ["C", 0.5, 0.5, 0.1768], ["C", 0.6667, 0.8333, 0.1768], ["C", 0.5, 1.0, 0.1768], ["C", 0.6667, 0.3333, 0.1768], ["C", 0.8333, 0.6667, 0.1768], ["C", 0.8333, 0.1667, 0.1768], ["Si", 1.0, 0.5, 0.2178], ["Si", 0.1667, 0.8333, 0.2178], ["Si", 0.0, 0.0, 0.2178], ["Si", 0.1667, 0.3333, 0.2178], ["Si", 0.3333, 0.6667, 0.2178], ["Si", 0.3333, 0.1667, 0.2178], ["Si", 0.5, 0.5, 0.2178], ["Si", 0.6667, 0.8333, 0.2178], ["Si", 0.5, 1.0, 0.2178], ["Si", 0.6667, 0.3333, 0.2178], ["Si", 0.8333, 0.6667, 0.2178], ["Si", 0.8333, 0.1667, 0.2178], ["C", 0.1667, 0.6667, 0.2314], ["C", 0.3333, 0.0, 0.2314], ["C", 0.1667, 0.1667, 0.2314], ["C", 0.3333, 0.5, 0.2314], ["C", 0.5, 0.8333, 0.2314], ["C", 0.5, 0.3333, 0.2314], ["C", 0.6667, 0.6667, 0.2314], ["C", 0.8333, 0.0, 0.2314], ["C", 0.6667, 0.1667, 0.2314], ["C", 0.8333, 0.5, 0.2314], ["C", 0.0, 0.8333, 0.2314], ["C", 0.0, 0.3333, 0.2314], ["H", 0.1667, 0.6667, 0.2545], ["H", 0.3333, 0.0, 0.2545], ["H", 0.1667, 0.1667, 0.2545], ["H", 0.3333, 0.5, 0.2545], ["H", 0.5, 0.8333, 0.2545], ["H", 0.5, 0.3333, 0.2545], ["H", 0.6667, 0.6667, 0.2545], ["H", 0.8333, 0.0, 0.2545], ["H", 0.6667, 0.1667, 0.2545], ["H", 0.8333, 0.5, 0.2545], ["H", 0.0, 0.8333, 0.2545], ["H", 0.0, 0.3333, 0.2545], ["Zn", 0.9771, 0.9591, 0.7108], ["O", 0.4827, 0.4756, 0.8079], ["Zn", 0.3943, 0.0659, 0.7838], ["O", 0.4061, 0.2775, 0.8545], ["O", 0.7825, 0.9434, 0.6928], ["O", 0.3351, 0.6743, 0.6299], ["Zn", 0.4801, 0.6482, 0.6537], ["Zn", 0.8938, 0.0221, 0.8691], ["O", 0.5256, 0.3094, 0.6733], ["O", 0.5165, 0.0257, 0.9644], ["O", 0.8337, 0.1444, 0.9642], ["O", 0.3393, 0.4669, 0.6896], ["O", 0.6604, 0.7605, 0.7934], ["O", 0.9321, 0.2211, 0.8739], ["O", 0.9573, 0.499, 0.873], ["Ge", 0.4828, 0.6421, 0.8041], ["O", 0.4143, 0.6831, 0.8342], ["O", 0.2124, 0.9913, 0.8574], ["Zn", 0.3206, 0.8235, 0.6561], ["O", 0.4289, 0.3907, 0.7508], ["O", 0.7804, 0.3313, 0.9184], ["Ge", 0.616, 0.9299, 0.6993], ["O", 0.9686, 0.8575, 0.8039], ["O", 0.5184, 0.4936, 0.6275], ["O", 0.9897, 0.7707, 0.9168], ["O", 0.4756, 0.1461, 0.9146], ["O", 0.1604, 0.1462, 0.6928], ["Ge", 0.1189, 0.7457, 0.7172], ["Zn", 0.0481, 0.0392, 0.7852], ["Zn", 0.9893, 0.2429, 0.823], ["O", 0.5658, 0.8637, 0.7381], ["Ge", 0.7846, 0.5589, 0.737], ["O", 0.4678, 0.0111, 0.8381], ["O", 0.3299, 0.1663, 0.627], ["Zn", 0.5944, 0.3494, 0.8414], ["Zn", 0.816, 0.8741, 0.6543], ["O", 0.5011, 0.6743, 0.9098], ["O", 0.8451, 0.1827, 0.6279], ["Zn", 0.9376, 0.1906, 0.7507], ["O", 0.5116, 0.5141, 0.9635], ["O", 0.9713, 0.8485, 0.6736], ["O", 0.0205, 0.3188, 0.6786], ["Ge", 0.8319, 0.7638, 0.9026], ["Zn", 0.2448, 0.3779, 0.764], ["O", 0.675, 0.942, 0.8627], ["O", 0.4945, 0.0239, 0.6294], ["O", 0.8654, 0.8172, 0.8667], ["O", 0.259, 0.1196, 0.7999], ["O", 0.6583, 0.8224, 0.6287], ["O", 0.8349, 0.6697, 0.6273], ["O", 0.0016, 0.4956, 0.9651], ["O", 0.4543, 0.1159, 0.741], ["O", 0.8413, 0.9294, 0.9152], ["Ge", 0.8482, 0.3134, 0.8847], ["O", 0.1555, 0.3338, 0.6272], ["O", 0.6366, 0.1069, 0.6984], ["O", 0.3353, 0.0227, 0.6718], ["O", 0.6697, 0.8365, 0.9644], ["Zn", 0.7919, 0.6878, 0.8054], ["O", 0.1278, 0.4826, 0.9133], ["O", 0.664, 0.3191, 0.964], ["Ge", 0.0021, 0.3317, 0.642], ["O", 0.9993, 0.486, 0.6281], ["Zn", 0.5147, 0.5137, 0.71], ["Zn", 0.1627, 0.6353, 0.889], ["Zn", 0.7633, 0.28, 0.7921], ["O", 0.9657, 0.613, 0.7359], ["O", 0.9454, 0.4057, 0.8131], ["Ge", 0.248, 0.149, 0.838], ["O", 0.0763, 0.1375, 0.8422], ["Zn", 0.3107, 0.0851, 0.7103], ["O", 0.3092, 0.6474, 0.9642], ["O", 0.1377, 0.9129, 0.7261], ["O", 0.3961, 0.3652, 0.9143], ["O", 0.7779, 0.534, 0.8332], ["O", 0.1169, 0.3283, 0.7313], ["O", 0.3403, 0.1784, 0.9654], ["O", 0.7328, 0.5246, 0.7748], ["O", 0.1705, 0.8462, 0.9646], ["O", 0.566, 0.2669, 0.7964], ["O", 0.2612, 0.7231, 0.7298], ["Ge", 0.636, 0.206, 0.7286], ["O", 0.6715, 0.385, 0.7231], ["Ge", 0.9726, 0.6969, 0.6563], ["Zn", 0.496, 0.7694, 0.8755], ["O", 0.7696, 0.2202, 0.7529], ["Ge", 0.08, 0.909, 0.9428], ["Ge", 0.1567, 0.4937, 0.9493], ["O", 0.4723, 0.8083, 0.6789], ["Ge", 0.945, 0.536, 0.8352], ["O", 0.9972, 0.0069, 0.6282], ["Ge", 0.3916, 0.7803, 0.7562], ["Ge", 0.4718, 0.1636, 0.6484], ["Ge", 0.6508, 0.0672, 0.8429], ["Ge", 0.7566, 0.9849, 0.9414], ["O", 0.3771, 0.8754, 0.7854], ["O", 0.1007, 0.7048, 0.8336], ["O", 0.0724, 0.2409, 0.7854], ["O", 0.7665, 0.1203, 0.8134], ["Zn", 0.0333, 0.8485, 0.8416], ["O", 0.3693, 0.6163, 0.773], ["O", 0.9193, 0.9961, 0.749], ["Zn", 0.3742, 0.0039, 0.8782], ["O", 0.1362, 0.809, 0.6297], ["O", 0.6679, 0.048, 0.9188], ["Zn", 0.1523, 0.0338, 0.6545], ["Zn", 0.8241, 0.5055, 0.9424], ["Ge", 0.6493, 0.4811, 0.6546], ["Ge", 0.3504, 0.1977, 0.9283], ["O", 0.6456, 0.3269, 0.6277], ["O", 0.1624, 0.3442, 0.9644], ["Ge", 0.1702, 0.3204, 0.6961], ["O", 0.8464, 0.6626, 0.9653], ["O", 0.6926, 0.2408, 0.8608], ["Zn", 0.7291, 0.8319, 0.7539], ["O", 0.3277, 0.8009, 0.8782], ["O", 0.1855, 0.0496, 0.9179], ["O", 0.8266, 0.5313, 0.6706], ["O", 0.7006, 0.5849, 0.9132], ["O", 0.1187, 0.7047, 0.6801], ["Ge", 0.6225, 0.1666, 0.9382], ["Zn", 0.317, 0.8036, 0.8296], ["Ge", 0.5212, 0.5427, 0.9259], ["O", 0.9979, 0.9837, 0.9648], ["O", 0.7071, 0.6653, 0.73], ["O", 0.6232, 0.6107, 0.6747], ["Ge", 0.5402, 0.4029, 0.7795]]}, "definitions": "The barrier for holes is the channel's valence edge less the insulator's, and that for electrons is the insulator's conduction edge less the channel's. By our own rule, the glass's valence edge passes over one filled level for every 20 anions, which in oxides usually puts it 0.2 to 0.7 eV under the highest, and with nitrogen can put it further. Its conduction edge passes over up to as many empty levels that are spread over fewer than ten atoms.", "run_times": ["r²SCAN and HSE06 on the channel's crystal (8 atoms): 8 s on 16 vCPUs (Intel Xeon).", "melt, quench and vibrations of the glass with PET-MAD, 6 runs (125 atoms): 2,520 to 3,848 s each on 4 vCPUs (AMD EPYC).", "r²SCAN relaxation of the glass in the DFT code, 6 runs (125 atoms): 154 to 912 s each on 16 vCPUs (AMD EPYC, Intel Xeon).", "levels of the glass in the DFT code, once with HSE06 and twice with dielectric-dependent PBE0, 6 runs (125 atoms): 476 to 1,098 s each on 16 vCPUs (AMD EPYC, Intel Xeon).", "melt and quench of the insulator on the channel with PET-MAD, 10 runs (295 atoms): 1,031 to 1,804 s each on 16 vCPUs (AMD EPYC, Intel Xeon).", "r²SCAN relaxation of the stack in the DFT code, 10 runs (391 atoms): 221 to 898 s each on 16 vCPUs (AMD EPYC, Intel Xeon)."]}